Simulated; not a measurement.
{"formula": "RbMnCrSe3", "space_group": "P2_1/m", "property": "effective masses", "method": {"name": "r²SCAN+rVV10 without spin–orbit coupling or phonons, as the bare bands' conductivity masses, averaged over each edge's carriers at 300 K", "program": "The DFT code and BoltzTraP2 26.3.1"}, "notes": ["A carrier's mass is the harmonic mean over directions.", "The distance to the next band is the least at one k-point, among the states within 0.1 eV of the edge.", "The moments are held in their order, which a real crystal may have lost at 300 K. Another order, even of nearly the same energy, can halve or double a heavy mass.", "Values are capped at 50 mₑ. A heavier mass is only rough, and the interpolation's noise can make it far too light.", "The remaining notes are on the crystal's structure and ground state.", "Without a U, the gap in r²SCAN+rVV10 of a compound with moments on an open d shell can be several times too narrow.", "r²SCAN+rVV10 can choose the wrong magnetic order, or give one to a crystal that really has none."], "caution": "Some of these results are doubtful; see the notes after them.", "values": {"electron_mass_mₑ": 7.3, "electron_masses_by_direction_mₑ": {"along b": 3.4, "at 3° from the normal to the ab plane": 11, "at 3° from a": 36}, "electron_density_of_states_mass_mₑ": 8.3, "effective_density_of_conduction_states_at_300_K_per_cm3": 6e+20, "distance_to_the_next_conduction_band_of_its_spin_eV": 0.0, "hole_mass_mₑ": 0.82, "hole_masses_by_direction_mₑ": {"along b": 0.28, "along c": 28, "normal to the bc plane": "over 50"}, "hole_density_of_states_mass_mₑ": 2.5, "effective_density_of_valence_states_at_300_K_per_cm3": 1e+20, "distance_to_the_next_valence_band_of_its_spin_eV": 0.13}, "structure": {"cell": {"a": 8.621, "b": 3.87, "c": 9.817, "beta": 113.29}, "sites": [["Rb", "2e", 0.2345, 0.25, 0.2526], ["Mn", "2e", 0.0788, 0.25, 0.6129], ["Cr", "2e", 0.6733, 0.25, 0.1406], ["Se", "2e", 0.1295, 0.25, 0.8732], ["Se", "2e", 0.5229, 0.25, 0.8651], ["Se", "2e", 0.77, 0.25, 0.4412]], "relaxed_in": "r²SCAN+rVV10", "starting_structure": "a calculated one from the Alexandria database"}, "ground_state": {"method": "r²SCAN+rVV10", "program": "dft", "energy_above_hull_meV_per_atom": 31, "magnetic_order": "antiferromagnetic"}, "notes_on_the_results": {"notes": ["Holes: 0.28 mₑ along b, 28.4 along c and 910 normal to the bc plane, with a harmonic mean of 0.82. Their density-of-states mass, with all bands and valleys, is 2.53 mₑ. At the edge's own wavevector, the next band of its spin lies 0.23 eV lower. Among the states within 0.1 eV of the edge, that vertical distance falls to about 0.13 eV.", "The magnetic cell is twice as large as the crystal's primitive cell. That folds the bands, so the next band can be the same one, brought from another wavevector."], "on_the_method": {"known_error": "We have no test on magnets or on bands as narrow as its electrons', whose masses depend strongly on the functional, and whose real carriers often hop as small polarons."}}, "run_times": {"this_property": ["r²SCAN+rVV10 single point with band energies, 6 runs (24 atoms, 60 k-points, spin-polarised): from 39 s (bands at 32 k-points) to 5.8 min (bands at 320 k-points) on 16 vCPUs (Intel Xeon), summing to 18 min.", "BoltzTraP2, band interpolation and Boltzmann transport (24 atoms, 16 bands, 701 irreducible k-points): 24 s on 4 vCPUs (AMD EPYC).", "Together these used 4.8 vCPU-hours."]}}